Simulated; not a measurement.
{"formula": "K2LaInI6", "space_group": "R3", "property": "electric field gradients and quadrupole couplings", "method": {"name": "r²SCAN+rVV10", "program": "dft", "known_error": "In our tests on 74 crystals, 83 quadrupole couplings of various elements lay typically 10% from the measured ones, and within 25% four times in five, though small ones can be far off."}, "notes": ["The gradients are for atoms at rest. Vzz is the tensor's principal value of largest size. A coupling is the size of eQVzz/h, for the isotope's tabulated quadrupole moment Q (Stone, IAEA, INDC(NDS)-0833, 2021). A site's number counts its element's sites in the structure's order.", "Spin–orbit coupling is left out, which can move the gradients at and beside In and I. In our tests it moved some heavy elements' by next to nothing, and Bi's in Bi₂Se₃ by over half.", "The remaining notes are on the crystal's structure and ground state.", "The gap of a halide in r²SCAN+rVV10 is typically 25 to 35% too narrow, by our tests.", "With spin–orbit coupling a gap in r²SCAN+rVV10 is usually too narrow, so it needn't be nearer the real one than the gap without."], "structure": {"cell": {"a": 8.644, "c": 21.901}, "sites": [["K", "3a", 0, 0, 0], ["K", "3a", 0, 0, 0.4853], ["La", "3a", 0, 0, 0.692], ["In", "3a", 0, 0, 0.2014], ["I", "9b", 0.0052, 0.384, 0.4369], ["I", "9b", 0.049, 0.6781, 0.2691]], "relaxed_in": "r²SCAN+rVV10", "starting_structure": "a calculated one from the Alexandria database"}, "values": {"sites": {"K1": {"Vzz_1e21_V_per_m2": 0.5, "asymmetry": 0.0, "isotope": "39K", "quadrupole_coupling_size_MHz": 0.724, "highest_NQR_line_MHz": 0.362}, "K2": {"Vzz_1e21_V_per_m2": 0.6, "asymmetry": 0.0, "isotope": "39K", "quadrupole_coupling_size_MHz": 0.875, "highest_NQR_line_MHz": 0.438}, "La": {"Vzz_1e21_V_per_m2": 0.017, "asymmetry": 0.0, "isotope": "139La", "quadrupole_coupling_size_MHz": 0.083, "highest_NQR_line_MHz": 0.018}, "In": {"Vzz_1e21_V_per_m2": 1.24, "asymmetry": 0.0, "isotope": "115In", "quadrupole_coupling_size_MHz": 23.1, "highest_NQR_line_MHz": 3.85}, "I1": {"Vzz_1e21_V_per_m2": 11.9, "asymmetry": 0.45, "Vzz_axis": "at 13° to its shortest bond (to La)", "isotope": "127I", "quadrupole_coupling_size_MHz": 199, "highest_NQR_line_MHz": 57.5}, "I2": {"Vzz_1e21_V_per_m2": 12.2, "asymmetry": 0.24, "Vzz_axis": "at 21° to its shortest bond (to La)", "isotope": "127I", "quadrupole_coupling_size_MHz": 204, "highest_NQR_line_MHz": 60.3}}}, "ground_state": {"method": "r²SCAN+rVV10", "program": "dft", "energy_above_hull_meV_per_atom": 74, "magnetic_order": "none"}, "notes_on_the_results": {"notes": ["By Löwdin's projections, I1's p orbital along the axis of Vzz holds 1.72 electrons, and the two across it 1.87 each on average; I2's p orbital along the axis of Vzz holds 1.71 electrons, and the two across it 1.87 each on average. These counts move charge from anions to cations, so they compare only between sites with like neighbours, and to about 0.03 electron. In our tests an imbalance of under 0.2 electron followed the gradient poorly."]}, "run_times": {"this_property": ["r²SCAN+rVV10 single point with electric field gradients (10 atoms, 98 k-points): 63 s on 4 vCPUs (Intel Xeon).", "r²SCAN+rVV10 single point (10 atoms, 98 k-points): 72 s on 4 vCPUs (Intel Xeon).", "Together these used 9.0 vCPU-minutes."]}}